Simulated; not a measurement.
{"formula": "Sr2PdZn6", "space_group": "P-3m1", "property": "electric field gradients and quadrupole couplings", "method": {"name": "r²SCAN", "program": "dft", "known_error": "In our tests on 74 crystals, 83 quadrupole couplings of various elements lay typically 10% from the measured ones, and within 25% four times in five, though small ones can be far off."}, "notes": ["The gradients are for atoms at rest. Vzz is the tensor's principal value of largest size. A coupling is the size of eQVzz/h, for the isotope's tabulated quadrupole moment Q (Stone, IAEA, INDC(NDS)-0833, 2021)."], "caution": "Some of these results are doubtful; see the notes after them.", "structure": {"cell": {"a": 5.847, "c": 6.028}, "sites": [["Sr", "2d", "1/3", "2/3", 0.1471], ["Pd", "1a", 0, 0, 0], ["Zn", "6i", 0.1714, 0.8286, 0.6613]], "relaxed_in": "r²SCAN", "starting_structure": "a calculated one from the Alexandria database"}, "values": {"sites": {"Sr": {"Vzz_1e21_V_per_m2": 0.76, "asymmetry": 0.0, "isotope": "87Sr", "quadrupole_coupling_size_MHz": 5.64, "highest_NQR_line_MHz": 0.94}, "Pd": {"Vzz_1e21_V_per_m2": null}, "Zn": {"Vzz_1e21_V_per_m2": -2.73, "asymmetry": 0.69, "Vzz_axis": "at 56° to its shortest bond (to Zn)", "isotope": "67Zn", "quadrupole_coupling_size_MHz": 8.05, "highest_NQR_line_MHz": 2.24}}}, "ground_state": {"method": "r²SCAN", "program": "dft", "energy_above_hull_meV_per_atom": 82, "magnetic_order": "none"}, "notes_on_the_results": {"notes": ["In 10²¹ V/m², Vzz comes out as +0.16 (asymmetry 0.00) at Pd. That isn't given as a value, since it changes much with the k-points.", "At Sr, a coarser mesh of k-points may change the gradient by up to a quarter, or by 0.04 × 10²¹ V/m² where it is small."]}, "run_times": {"this_property": ["r²SCAN single point with electric field gradients, 2 runs (9 atoms): 9 s (1,152 k-points) and 15 s (2,688 k-points) on 16 vCPUs (AMD EPYC)."]}}